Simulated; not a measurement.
{"formula": "NiRu5Al6", "space_group": "Immm", "property": "orbital make-up of the electronic states", "method": {"name": "r²SCAN, with Löwdin's projections of the states", "program": "our DFT code", "known_error": "In our tests on 61 crystals, our DFT code and VASP agreed within 0.05 eV on a centre and 1 point on a share nine times in ten, but another choice of orbitals often changes a share by 10 to 60% of itself, and typically moves a centre by 0.1 eV, or by 0.3 for an early metal's d and 0.7 for a metal's p."}, "notes": ["Our DFT code projects the states on free atoms' orbitals, made orthogonal by Löwdin's method, and our own script averages over energy, so counts and shares are approximate.", "A shell's centre is the mean energy of the middle 80% of its filled states, over all its element's atoms, and its marks are the means around their 10% and 90% points. Its count includes its share of the bonds, so a formally empty shell has one too.", "Energies are from the Fermi level, and states are counted down to −12 eV, or −17 for Al 3p. A shell may have gaps between its marks, so its centre is a mean and needn't be a level. Weight in a distant band can pull a mark far out, and the centre too.", "Densities of states are of both spins, and are converged to about 5%, except beside narrow peaks and in dips. Those at the Fermi level are averaged over about 0.1 eV, so beside a steep edge they take in its tail.", "The rest of the states lies in shells that aren't named, such as most elements' outer s, or in no orbital, as between the atoms. Most metals' empty p shells aren't projected on, so their neighbours' counts and shares take in part of that weight."], "structure": {"cell": {"a": 4.189, "b": 5.95, "c": 12.554}, "sites": [["Ni", "2a", 0, 0, 0], ["Ru", "2d", 0.5, 0, 0.5], ["Ru", "4i", 0, 0, 0.3323], ["Ru", "4j", 0.5, 0, 0.1603], ["Al", "4h", 0, 0.2448, 0.5], ["Al", "8l", 0, 0.2522, 0.1679]], "relaxed_in": "r²SCAN", "starting_structure": "a calculated one from the Alexandria database"}, "values": {"filled_shells": {"Ni 3d": {"electrons_per_atom": 8.9, "centre_eV": -1.87, "lower_mark_eV": -3.4, "upper_mark_eV": -0.9}, "Ru 4d": {"electrons_per_atom": 7.7, "centre_eV": -2.11, "lower_mark_eV": -4.8, "upper_mark_eV": -0.4}, "Al 3p": {"electrons_per_atom": 2.0, "centre_eV": -3.76, "lower_mark_eV": -7.2, "upper_mark_eV": -1.0}}, "states_at_the_fermi_level_per_eV_per_atom": 0.65, "mean_states_per_eV_per_atom_in_ranges_from_the_fermi_level": {"−1.5 to 0 eV": 1.2, "−0.3 to 0 eV": 0.91, "0 to 0.3 eV": 0.38, "0 to 1.5 eV": 0.22}, "shares_at_the_fermi_level_percent": {"Ru 4d": 78, "Al 3p": 11, "Ni 3d": 6, "the rest": 5}, "states_at_the_fermi_level_per_eV_per_atom_of_its_element": {"Ni 3d": 0.51, "Ru 4d": 1.22, "Al 3p": 0.14}}, "ground_state": {"method": "r²SCAN", "program": "our DFT code", "energy_above_hull_meV_per_atom": 8, "magnetic_order": "none"}, "notes_on_the_results": {"notes": ["Within 1.5 eV of the Fermi level the density of states, per eV and atom and averaged over about 0.1 eV, is highest (1.64) at −1.05 eV. It stays above half of that from −2.12 to −0.08 eV, which reaches beyond those 1.5 eV. Within 1.5 eV of the Fermi level it is lowest (0.12) at +1.25 eV."]}, "run_times": {"this_property": ["Our DFT code, r²SCAN single point with density of states (12 atoms, 9×9×9 k-mesh, 17×17×17 k-mesh for the density of states): 42 s on 16 vCPUs (AMD EPYC)."]}}